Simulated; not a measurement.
{"formula": "InAl3As4", "space_group": "P-43m", "property": "a dopant's or impurity's charge states, levels and formation energy", "of": {"defect": "Pb on Al's site"}, "series": ["Guests on Al's site in InAl3As4 (P-43m)", "Pb on Al's site in different crystals"], "results": {"r²SCAN": {"method": {"name": "r²SCAN supercell at one k-point, searched from several starting structures in PBEsol, corrected for its size, and set against HSE06's band edges, with the energies of the states that are stable or nearly so from a larger supercell of 96 atoms", "program": "VASP 6.6.1 for the supercells and the alignment of the band edges, and our DFT code for the host's permittivities, gap in HSE06 and competing phases, with our own scripts for the search, the relaxations and the size correction", "known_error": "As it's run here, 16 levels of single donors were 0.12 eV from measured ones on average, or 39% of their mean depth. It gave no value for 4 more, which may be the harder ones. The tests of the method as it's run here weren't blind: the calculation, and our rules for which values count, were refined after results on those cases had been seen, though nothing was fitted to them. With earlier builds and no larger supercell, a blind test missed our pass mark on 20 donors, whose depths were 0.15 eV from measured ones on average (75% of the mean depth). Formation energies were checked only for 8 interstitial 3d metals in Si, and were 0.43 eV (16%) from measured ones on average, and mostly too low.", "formation_energies": "They are VASP's, all raised by 0.02 eV, which is our DFT code's difference from it on single points at a charge of +1, each with its own elements. That is because VASP's PAW files here are lighter."}, "values": {"host_band_gap_in_HSE06_eV": 2.15, "stable_charges": [1, 0, -1], "transition_levels": [{"charges": "+1/0", "above_valence_band_eV": 1.34, "below_conduction_band_eV": 0.81}, {"charges": "0/-1", "above_valence_band_eV": 1.78, "below_conduction_band_eV": 0.37}], "formation_energy_with_fermi_level_at_valence_band_top_eV": {"+1": -0.19, "0": 1.15, "-1": 2.93}, "formation_energy_with_fermi_level_in_mid_gap_eV": 0.89, "growth_for_these_energies": {"favours_the_defect": "most", "chemical_potentials_from_elements_at_0_K_eV": {"Pb": -0.18, "Al": -1.24}, "in_equilibrium_with": ["the phases into which the crystal would decompose, in its place", "solid PbAs₇ (structure by analogy)", "solid Pb₃As₂ from Alexandria", "solid AlAs from the Materials Project"]}, "unpaired_electrons": {"+1": 0, "0": 1, "-1": 0}}, "bader_charges": {"method": "Bader's partition of r²SCAN's density in our DFT code, on VASP's structures and spins, in units of e. They are usually much smaller than formal charges.", "by_the_cell's_charge": {"+1": {"guest": 0.63, "atom_that_it_replaces": 2.09, "nearest_neighbours": [{"element": "As", "count": 4, "mean_charge": -1.3, "in_the_perfect_crystal": -1.78}]}, "0": {"guest": 0.61, "atom_that_it_replaces": 2.09, "nearest_neighbours": [{"element": "As", "count": 4, "mean_charge": -1.43, "in_the_perfect_crystal": -1.78}]}, "−1": {"guest": 0.61, "atom_that_it_replaces": 2.09, "nearest_neighbours": [{"element": "As", "count": 4, "mean_charge": -1.56, "in_the_perfect_crystal": -1.78}]}}}, "second_code": {"method": "Our DFT code repeated the stable states in r²SCAN as single points on VASP's structures and spins, with its own PAW files and its own energies of the elements. It then searched each for a lower electronic state, with the spin free and the atoms held. The structures, the band edges, any change in a larger supercell and any hydrogen-like estimate are taken from the first calculation, so those aren't checked.", "levels_above_valence_band": {"(+1/0)": {"VASP_eV": 1.34, "dft_eV": 1.35, "difference_as_percent_of_the_gap": 0.4}, "(0/−1)": {"VASP_eV": 1.78, "dft_eV": 1.78, "difference_as_percent_of_the_gap": 0.1}}, "formation_energy_from_the_elements_in_mid_gap": {"VASP_eV": 1.93, "dft_eV": 1.95, "difference_as_percent": 1.1}, "search_by_charge": {"+1": "It found no state more than 0.05 eV lower.", "0": "It found no state more than 0.05 eV lower.", "−1": "It found no state more than 0.05 eV lower."}}, "g0w0": {"method": "Our DFT code ran G₀W₀ from r²SCAN, without spin–orbit coupling, on the host's own cell, with a k-mesh of 3×3×3, and on the defect's closed shells, with the supercell's 48 sites and one k-point. A closed shell's quasiparticle gives the level with the atoms held, and our own code corrects that for the cell's size, taking its charge as a point. VASP's energy of the relaxation that follows is added where an electron leaves, and subtracted where one arrives. A level that takes several electrons at once is the mean of its steps. These levels weren't converged in the cell's size or checked against measurements, and a d or f level can depend strongly on the functional from which G₀W₀ starts.", "host's_gap_eV": 2.34, "levels": {"(+1/0)": {"r²SCAN's_level_as_percent_of_HSE06's_gap": 62, "G₀W₀'s_level_above_its_valence_band_eV": 1.48, "as_percent_of_its_gap": 63, "steps": [{"from_charge": 1, "to_charge": 0, "G₀W₀'s_level_with_the_atoms_held_eV": 1.67, "r²SCAN's_relaxation_energy_eV": 0.2, "change_in_a_larger_supercell_eV": 0.01}]}, "(0/−1)": {"r²SCAN's_level_as_percent_of_HSE06's_gap": 83, "G₀W₀'s_level_above_its_valence_band_eV": 1.87, "as_percent_of_its_gap": 80, "steps": [{"from_charge": -1, "to_charge": 0, "G₀W₀'s_level_with_the_atoms_held_eV": 1.64, "r²SCAN's_relaxation_energy_eV": 0.21, "change_in_a_larger_supercell_eV": 0.02}]}}}}, "HSE06": {"method": {"name": "HSE06 supercell at one k-point, with the atoms relaxed from where r²SCAN left them after a search in PBEsol, and corrected for its size, with r²SCAN's changes of energy in a larger supercell of 96 atoms", "program": "Our DFT code, after the semilocal runs in VASP 6.6.1, with our own scripts for the search, the relaxations and the size correction", "known_error": "As it's run here, 19 levels of single donors were 0.10 eV from measured ones on average, or 32% of their mean depth. It gave no value for 1 more, which may be the harder ones. The tests of the method as it's run here weren't blind: the calculation, and our rules for which values count, were refined after results on those cases had been seen, though nothing was fitted to them. With an earlier build of VASP, no larger supercell and the atoms held, a blind test missed our pass mark on 20 donors, whose depths were 0.13 eV from measured ones on average (59% of the mean depth)."}, "values": {"host_band_gap_eV": 2.15, "stable_charges": [1, 0, -1], "transition_levels": [{"charges": "+1/0", "above_valence_band_eV": 1.41, "below_conduction_band_eV": 0.74}, {"charges": "0/-1", "above_valence_band_eV": 1.78, "below_conduction_band_eV": 0.37}], "capture_of_a_carrier": {"charge_before": 0, "captures": "hole", "zero_phonon_line_eV": 1.41, "relaxation_energy_eV": 0.21, "mean_phonon_energy_meV": 29, "huang_rhys_factor": 7.3, "classical_barrier_to_nonradiative_capture_eV": 1.72, "emission_peak_if_radiative_eV": 1.2, "emission_width_at_300_K_eV": 0.26}}}, "DD-RSH-CAM": {"method": {"name": "DD-RSH-CAM supercell at one k-point, with the atoms relaxed from where r²SCAN left them after a search in PBEsol, and corrected for its size, with r²SCAN's changes of energy in a larger supercell of 96 atoms", "program": "Our DFT code, after the semilocal runs in VASP 6.6.1, with our own scripts for the search, the relaxations and the size correction", "known_error": "As it's run here, 20 levels of single donors were 0.15 eV from measured ones on average, or 50% of their mean depth, and mostly too deep. The tests of the method as it's run here weren't blind: the calculation, and our rules for which values count, were refined after results on those cases had been seen, though nothing was fitted to them. With an earlier build of VASP, no larger supercell and the atoms held, a blind test missed our pass mark on 17 donors, whose depths were 0.19 eV from measured ones on average (79% of the mean depth)."}, "values": {"host_band_gap_eV": 2.26, "stable_charges": [1, 0, -1], "transition_levels": [{"charges": "+1/0", "above_valence_band_eV": 1.51, "below_conduction_band_eV": 0.75}, {"charges": "0/-1", "above_valence_band_eV": 1.87, "below_conduction_band_eV": 0.38}], "capture_of_a_carrier": {"charge_before": 0, "captures": "hole", "zero_phonon_line_eV": 1.51, "relaxation_energy_eV": 0.21, "mean_phonon_energy_meV": 27, "huang_rhys_factor": 7.7, "classical_barrier_to_nonradiative_capture_eV": 2.03, "emission_peak_if_radiative_eV": 1.3, "emission_width_at_300_K_eV": 0.26}}}}, "formation_energy_from_the_elements_in_mid_gap": {"about": "The guest comes from its element at 0 K, and any atom that it replaces returns to its own, so no compound limits their chemical potentials. The Fermi level is in the middle of HSE06's gap, and each method has its own lowest charge there. The elements have r²SCAN's structures and magnetic orders in each method, but for weak moments and moves worth under 0.05 eV, and any change that r²SCAN found in a larger supercell is added in each. Unless it's noted otherwise, the r²SCAN and rev-vdW-DF2 values are VASP's, shifted by our DFT code's difference from it on single points in r²SCAN. The HSE06 value comes from the same code and supercells as its levels, with no dispersion forces. The rev-vdW-DF2 value comes from single points in VASP on r²SCAN's structures and spins, at each charge within 0.5 eV of the lowest in r²SCAN. HSE06's and rev-vdW-DF2's formation energies haven't been checked against measurements.", "r²SCAN": {"program": "VASP, shifted towards our DFT code", "charge": 1, "energy_eV": 1.95}, "HSE06": {"program": "our DFT code", "charge": 1, "energy_eV": 2.02, "by_charge_with_fermi_level_at_valence_band_top_eV": {"+1": 0.94, "0": 2.35, "−1": 4.13}}, "rev-vdW-DF2": {"program": "VASP, shifted towards our DFT code", "charge": 1, "energy_eV": 2.06}, "agreement": {"on_the_sign": "they agree", "spread_eV": 0.11, "spread_as_percent_of_the_mean_size": 5}}, "explaining_quantities": {"about": "These are for the first supercell, and the charges that came out stable, except those whose energy is only an estimate. Each functional relaxes from the last one's structure, and stops once it's predicted to gain under 8 meV more (16 in r²SCAN, after its first step), so distances may be a few hundredths of an Å off its own minimum, or still the last one's. One k-point can split bonds that should be equal, by as much as 6% for a soft centre in a narrow gap, and so a splitting of that size doesn't show a real distortion. A guest's move off its site may be false too. Orbitals are Kohn–Sham ones at the supercell's one k-point, which misses the band edges, and count from that functional's own valence-band top with no correction for the cell's charge, so they aren't transition levels. The nearest atoms needn't all be bonded.", "host_band_edges_on_r²SCAN's_structure_with_the_mean_potentials_aligned": {"r²SCAN": {"valence_band_top_eV": 0.0, "conduction_band_bottom_eV": 1.87}, "HSE06": {"valence_band_top_eV": -0.21, "conduction_band_bottom_eV": 1.94}}, "host_static_permittivity_in_r²SCAN_principal_values": [11.2, 11.2, 11.2], "r²SCAN": {"moments_and_shares": "within VASP's atomic spheres", "nearest_atoms_of_the_replaced_atom_Å": {"As": [2.47, 2.47, 2.47, 2.47]}, "by_charge": {"+1": {"no_atom_moved_in_this_functional": true, "nearest_atoms_Å": {"As": [2.69, 2.69, 2.69, 2.69]}, "guest_off_its_site_Å": 0.01, "largest_move_of_a_host_atom_Å": 0.23, "the_cell's_moment_μB": 0, "highest_filled_orbital": {"eV": -0.51, "percent_on_the_guest": 1}, "lowest_empty_orbital": {"eV": 1.34, "percent_on_the_guest": 26}}, "0": {"no_atom_moved_in_this_functional": true, "nearest_atoms_Å": {"As": [2.76, 2.76, 2.77, 2.77]}, "guest_off_its_site_Å": 0.02, "largest_move_of_a_host_atom_Å": 0.31, "the_cell's_moment_μB": 1, "moment_on_the_guest_μB": 0.1, "highest_filled_orbital": {"eV": 1.17, "percent_on_the_guest": 24}, "lowest_empty_orbital": {"eV": 1.53, "percent_on_the_guest": 25}}, "-1": {"nearest_atoms_Å": {"As": [2.83, 2.83, 2.86, 2.87]}, "guest_off_its_site_Å": 0.18, "largest_move_of_a_host_atom_Å": 0.5, "the_cell's_moment_μB": 0, "highest_filled_orbital": {"eV": 1.29, "percent_on_the_guest": 22}, "lowest_empty_orbital": {"eV": 2.2, "percent_on_the_guest": 4}}}}, "HSE06": {"moments_and_shares": "Hirshfeld's and Voronoi's, in our DFT code", "nearest_atoms_of_the_replaced_atom_Å": {"As": [2.47, 2.47, 2.47, 2.47]}, "by_charge": {"+1": {"nearest_atoms_Å": {"As": [2.66, 2.67, 2.67, 2.67]}, "guest_off_its_site_Å": 0.01, "largest_move_of_a_host_atom_Å": 0.2, "the_cell's_moment_μB": 0, "highest_filled_orbital": {"eV": -0.55, "percent_on_the_guest": 1}, "lowest_empty_orbital": {"eV": 1.82, "percent_on_the_guest": 15}}, "0": {"nearest_atoms_Å": {"As": [2.75, 2.76, 2.76, 2.76]}, "guest_off_its_site_Å": 0.01, "largest_move_of_a_host_atom_Å": 0.3, "the_cell's_moment_μB": 1, "moment_on_the_guest_μB": 0.11, "highest_filled_orbital": {"eV": 1.27, "percent_on_the_guest": 14}, "lowest_empty_orbital": {"eV": 1.89, "percent_on_the_guest": 14}}, "-1": {"nearest_atoms_Å": {"As": [2.82, 2.82, 2.83, 2.85]}, "guest_off_its_site_Å": 0.17, "largest_move_of_a_host_atom_Å": 0.47, "the_cell's_moment_μB": 0, "highest_filled_orbital": {"eV": 1.38, "percent_on_the_guest": 13}, "lowest_empty_orbital": {"eV": 2.5, "percent_on_the_guest": 3}}}}, "DD-RSH-CAM": {"moments_and_shares": "Hirshfeld's and Voronoi's, in our DFT code", "nearest_atoms_of_the_replaced_atom_Å": {"As": [2.47, 2.47, 2.47, 2.47]}, "by_charge": {"+1": {"nearest_atoms_Å": {"As": [2.67, 2.67, 2.67, 2.67]}, "guest_off_its_site_Å": 0.0, "largest_move_of_a_host_atom_Å": 0.21, "the_cell's_moment_μB": 0, "highest_filled_orbital": {"eV": -0.56, "percent_on_the_guest": 1}, "lowest_empty_orbital": {"eV": 1.98, "percent_on_the_guest": 14}}, "0": {"no_atom_moved_in_this_functional": true, "nearest_atoms_Å": {"As": [2.76, 2.76, 2.77, 2.77]}, "guest_off_its_site_Å": 0.02, "largest_move_of_a_host_atom_Å": 0.31, "the_cell's_moment_μB": 1, "moment_on_the_guest_μB": 0.11, "highest_filled_orbital": {"eV": 1.29, "percent_on_the_guest": 14}, "lowest_empty_orbital": {"eV": 2.05, "percent_on_the_guest": 13}}, "-1": {"nearest_atoms_Å": {"As": [2.82, 2.82, 2.83, 2.85]}, "guest_off_its_site_Å": 0.18, "largest_move_of_a_host_atom_Å": 0.48, "the_cell's_moment_μB": 0, "highest_filled_orbital": {"eV": 1.4, "percent_on_the_guest": 13}, "lowest_empty_orbital": {"eV": 2.59, "percent_on_the_guest": 4}}}}}, "structure": {"host": {"relaxed_in": "r²SCAN", "relaxed_by": "our DFT code", "cell": {"a": 5.781}, "sites": [["In", "1a", 0, 0, 0], ["Al", "3c", 0, 0.5, 0.5], ["As", "4e", 0.2605, 0.2605, 0.2605]], "starting_structure": "an ordered model of a disordered alloy, made by putting other elements into a structure from the Materials Project or the Crystallography Open Database and relaxing it with the learned potential PET-OMat"}, "defect_in_r²SCAN": {"supercell_vectors_Å": [[-5.781, -5.781, 5.781], [-5.781, 5.781, 5.781], [-5.781, 0.0, -11.561]], "the_16_nearest_atoms_from_the_guest_by_charge_Å": {"+1": [["As", 1.63, 1.52, 1.51], ["As", 1.63, -1.51, -1.52], ["As", -1.63, 1.52, -1.51], ["As", -1.63, -1.51, 1.52], ["Al", 2.93, -2.92, 0.03], ["Al", -2.94, -2.92, -0.03], ["Al", 2.93, 0.04, -2.93], ["Al", -2.94, 0.04, 2.92], ["In", -0.04, -2.93, -2.94], ["In", 0.04, -2.93, 2.94], ["Al", 2.94, -0.02, 2.94], ["Al", -2.94, -0.02, -2.94], ["Al", 2.94, 2.95, -0.02], ["Al", -2.94, 2.95, 0.02], ["In", 0.02, 2.95, -2.95], ["In", -0.03, 2.95, 2.94]], "0": [["As", 1.67, -1.56, -1.55], ["As", 1.69, 1.55, 1.54], ["As", -1.69, 1.53, -1.56], ["As", -1.69, -1.57, 1.53], ["In", -0.02, 2.93, 2.91], ["Al", -2.96, -0.01, 2.9], ["In", 0.01, -2.95, 2.92], ["In", 0.0, 2.92, -2.95], ["Al", 2.94, -0.01, -2.93], ["Al", 2.95, -0.01, 2.93], ["Al", 2.95, 2.94, -0.01], ["In", -0.03, -2.94, -2.95], ["Al", -2.96, 2.93, -0.02], ["Al", 2.95, -2.95, -0.02], ["Al", -2.96, -0.01, -2.95], ["Al", -2.96, -2.95, -0.02]], "-1": [["As", -1.66, -1.57, 1.66], ["As", 1.68, 1.48, 1.74], ["As", 1.78, -1.73, -1.43], ["As", -1.9, 1.61, -1.44], ["In", -0.08, 2.88, -2.74], ["Al", 2.94, -0.09, -2.74], ["In", -0.03, -2.99, -2.74], ["Al", -3.03, -0.02, -2.76], ["Al", 2.91, 2.88, 0.2], ["In", -0.03, 2.85, 3.07], ["Al", -2.99, -2.98, 0.22], ["Al", -3.04, 2.94, 0.17], ["Al", 2.98, -3.03, 0.16], ["Al", -2.97, -0.08, 3.05], ["In", -0.03, -2.97, 3.07], ["Al", 2.93, -0.04, 3.11]]}}}, "notes": {"on all the methods": ["Charges from +1 to −1 were calculated, in a supercell of 48 atoms whose images lie 10.0 Å apart. There, at one mean-value k-point, away from Γ, VASP relaxed 30 defect structures with PBEsol, and then, with r²SCAN, the best at each charge that the defect held. A relaxation stops, often at its first step in the second functional, once it is predicted to gain under 4 meV more in the first or 8 meV in the second (16 after its first step), and that gain is counted. One that runs out of steps may have up to 50 meV left. The size correction (after Kumagai and Oba) uses a static permittivity of 11.2. Of the structures in PBEsol, 20 began from random distortions, at charges of +1, 0 and −1. Where PBEsol left other forms near the best there, the lowest few were relaxed in r²SCAN too. That stage found no clearly lower state that is counted. Since the first supercell's size can decide between close structures, one more of them, at a charge of −1, was relaxed in r²SCAN in a larger one too. No clearly lower state came of that.", "Spin–orbit coupling is left out, and could move a level in the 6p shell of Pb by half an eV or more, though hardly one in its 6s shell.", "Only the nearest neighbours are listed, so longer bonds may be left out.", "Every value leaves out spin–orbit coupling, which in r²SCAN narrows the host's gap by 0.10 eV (5%).", "The host was relaxed with its symmetry kept. On a coarser k-mesh that both codes took, VASP's gap with the supercell's PAW files differs from our DFT code's in HSE06 by +0.001 eV (+0.0%), and in DD-RSH-CAM by +0.015 eV (+0.7%).", "DD-RSH-CAM's share of exact exchange comes from the electronic permittivity in r²SCAN, and wasn't made self-consistent. Fitted to the screening in the random-phase approximation on r²SCAN's bands, its inverse range is 1.19 Å⁻¹.", "The search can still miss a lower structure. In 91 settled defects of a random sample, twelve further random starting structures at each charge that they held lowered the least energy at some Fermi level by over 0.1 eV in 11, in r²SCAN's first supercell. The median of those falls was 0.4 eV (17% of the gap), and the largest 1.9 eV. Counting unstable charges too, 27 of 424 states fell by over 0.1 eV. This record's values include no such further random structures.", "To scale any error here, 0.1 eV is 4.6% of this crystal's gap in HSE06. The tests and other runs of ours that the methods' notes cite mostly used earlier builds of the programs."], "on r²SCAN": ["Aligned by the mean electrostatic potential, HSE06's valence-band top lies 0.21 eV below r²SCAN's, and its conduction-band bottom 0.07 eV above r²SCAN's, whose gap is 1.87 eV with the supercell's settings. Unless it is said below, a deep level stays put while those edges move, so its depth changes by that edge's shift.", "With r²SCAN, VASP also relaxed the states that are stable or nearly so in a larger supercell, of 96 atoms whose images lie 14.2 Å apart, and corrected them likewise. That changed their energies by −0.03 eV at +1, −0.02 eV at 0 and 0.00 eV at −1. The results include those changes, while the structures and the relaxation that follows a capture are the first cell's. Any other charge takes the change of the nearest one that was repeated. Counting from the valence-band top, the first cell alone gave (+1/0) at 1.33 eV; (0/−1) at 1.75 eV.", "At a charge of +1, it has 4 As at 2.69 Å, where Al had 4 As at 2.47 Å. At a charge of 0, with one unpaired electron and 83% of the atoms' spin on four As and one Pb, it has 4 As at 2.77 Å, where Al had 4 As at 2.47 Å. At a charge of −1, it has 4 As at 2.83 to 2.87 Å, where Al had 4 As at 2.47 Å.", "These energies put the crystal 11 meV per atom above its competing phases of other formulas, which is within the functional's error, so it is taken as level with them, which narrows the chemical potentials' range or fixes them.", "Of that relaxation, 0.04 eV is the correction for the cell's size, mostly for the ions' polarisation beyond it. The motion and its forces are only those within the cell. By the forces that set off that motion, the phonons' mean energy is 27 meV, and so the Huang–Rhys factor is 6.6. That makes the band 0.16 eV wide at half its height in the cold, and 0.24 eV at 300 K. The two states' parabolas cross 1.9 eV up, which is the classical barrier to capture without light. Any error in HSE06's gap passes into these energies. Stiff modes rule the phonons' mean energy, so the Huang–Rhys factor is a lower bound. In our tests of an earlier version of this method in GaN, emission peaks were 0.15 to 0.9 eV too low, or 4 to 26% of its gap.", "With the Fermi level less than 0.19 eV above the valence-band top its energy is below zero, so it would form until it had pushed the Fermi level back.", "The chemical potentials rest on energies at 0 K in r²SCAN, by our DFT code, of the elements, the host and any competing phases, each relaxed within its symmetry and searched for lower magnetic states in small cells. Those phases were picked from lists of known and predicted crystals by earlier calculations and learned potentials' estimates, so one may have been missed. Unmeasured cells that seem to be only the host with a little of the guest weren't counted.", "The potentials depend on a compound of which our lists have no measured structure. If it isn't really so stable, the defect would usually cost less."], "on HSE06": ["Our DFT code then relaxed the perfect cell and three of the defect's structures in HSE06, on the same lattice. The perfect cell's atoms moved by up to 0.01 Å, which gained 0.00 eV, and the defect's structures were given the same moves beforehand. The valence-band top and the gap of 2.15 eV are HSE06's by our DFT code for the crystal's own cell, whose atoms were relaxed likewise, but on a k-mesh and with its symmetry kept. That hardly changed the gap.", "At each structure's end our DFT code searched for a lower electronic state, with the net spin free. The atoms were held in that search, so it can miss a state that is lower only once they have moved. For the states that count it found none more than 0.03 eV lower.", "With r²SCAN, VASP also relaxed the states that are stable or nearly so in a larger supercell, of 96 atoms whose images lie 14.2 Å apart, and corrected them likewise. That changed their energies by −0.03 eV at +1, −0.02 eV at 0 and 0.00 eV at −1. HSE06 wasn't run in that cell, and its energies at those charges are given the same changes. Any other charge takes the change of the nearest one that was repeated.", "As the Fermi level rises through the gap, the defect's charge goes from +1 to 0, then −1. (+1/0) lies 1.41 eV above the valence-band top and 0.74 eV below the conduction-band bottom. (0/−1) lies 1.78 eV above the valence-band top and 0.37 eV below the conduction-band bottom.", "At a charge of +1, it has 4 As at 2.67 Å, where Al had 4 As at 2.47 Å. At a charge of 0, with one unpaired electron and 67% of the atoms' spin on four As and one Pb, it has 4 As at 2.76 Å, where Al had 4 As at 2.47 Å. At a charge of −1, it has 4 As at 2.82 to 2.85 Å, where Al had 4 As at 2.47 Å.", "The defect's own relaxation in HSE06 gained 0.01 eV at +1, 0.00 eV at 0 and 0.01 eV at −1.", "At a charge of 0 the defect can capture a hole from the valence-band top, which frees 1.41 eV. The atoms then move, by 2.0 amu^½ Å in mass-weighted distance, and give 0.21 eV to phonons, so the emission peaks at 1.20 eV. Of that relaxation, 0.04 eV is the correction for the cell's size, mostly for the ions' polarisation beyond it. The motion and its forces are only those within the cell. By the forces that set off that motion, the phonons' mean energy is 29 meV, and so the Huang–Rhys factor is 7.3. That makes the band 0.18 eV wide at half its height in the cold, and 0.26 eV at 300 K. The two states' parabolas cross 1.7 eV up, which is the classical barrier to capture without light. Any error in HSE06's gap passes into these energies. Stiff modes rule the phonons' mean energy, so the Huang–Rhys factor is a lower bound. This hybrid's light, as it's calculated here, wasn't checked against measurement."], "on DD-RSH-CAM": ["Our DFT code then relaxed the perfect cell and three of the defect's structures in DD-RSH-CAM, on the same lattice. The perfect cell's atoms hardly moved. The valence-band top and the gap of 2.26 eV are DD-RSH-CAM's by our DFT code for the crystal's own cell, whose atoms were relaxed likewise, but on a k-mesh and with its symmetry kept. That hardly changed the gap. DD-RSH-CAM's share of exact exchange falls from 100% at short range to 11% at long range, which is the inverse of the crystal's electronic permittivity, and is half way between at 0.4 Å.", "At each structure's end our DFT code searched for a lower electronic state, with the net spin free. The atoms were held in that search, so it can miss a state that is lower only once they have moved. For the states that count it found none more than 0.03 eV lower.", "With r²SCAN, VASP also relaxed the states that are stable or nearly so in a larger supercell, of 96 atoms whose images lie 14.2 Å apart, and corrected them likewise. That changed their energies by −0.03 eV at +1, −0.02 eV at 0 and 0.00 eV at −1. DD-RSH-CAM wasn't run in that cell, and its energies at those charges are given the same changes. Any other charge takes the change of the nearest one that was repeated.", "As the Fermi level rises through the gap, the defect's charge goes from +1 to 0, then −1. (+1/0) lies 1.51 eV above the valence-band top and 0.75 eV below the conduction-band bottom. (0/−1) lies 1.87 eV above the valence-band top and 0.38 eV below the conduction-band bottom.", "That puts (+1/0) 0.81 eV and (0/−1) 0.37 eV below HSE06's conduction-band bottom.", "At a charge of +1, it has 4 As at 2.67 Å, where Al had 4 As at 2.47 Å. At a charge of 0, with one unpaired electron and 67% of the atoms' spin on four As and one Pb, it has 4 As at 2.77 Å, where Al had 4 As at 2.47 Å. At a charge of −1, it has 4 As at 2.82 to 2.85 Å, where Al had 4 As at 2.47 Å.", "The defect's own relaxation in DD-RSH-CAM gained 0.00 eV at +1, 0.00 eV at 0 and 0.00 eV at −1.", "At a charge of 0 the defect can capture a hole from the valence-band top, which frees 1.51 eV. The atoms then move, by 2.1 amu^½ Å in mass-weighted distance, and give 0.21 eV to phonons, so the emission peaks at 1.30 eV. Of that relaxation, 0.04 eV is the correction for the cell's size, mostly for the ions' polarisation beyond it. The motion and its forces are only those within the cell. By the forces that set off that motion, the phonons' mean energy is 27 meV, and so the Huang–Rhys factor is 7.7. That makes the band 0.18 eV wide at half its height in the cold, and 0.26 eV at 300 K. The two states' parabolas cross 2.0 eV up, which is the classical barrier to capture without light. Any error in DD-RSH-CAM's gap passes into these energies. Stiff modes rule the phonons' mean energy, so the Huang–Rhys factor is a lower bound. This hybrid's light, as it's calculated here, wasn't checked against measurement."]}, "run_times": ["HSE06 single point, with a search for lower states, in our DFT code, 2 runs (48 atoms): 44 to 124 s each on 8 vCPUs (AMD EPYC).", "HSE06 relaxation, with a search for lower states, in our DFT code, 4 runs (48 atoms): 80 to 694 s each on 8 vCPUs (AMD EPYC, Intel Xeon).", "HSE06 band edges of the host in our DFT code, 2 runs (8 atoms): 7 to 12 s each on 16 vCPUs (AMD EPYC).", "HSE06 relaxation of the host's own cell in our DFT code (8 atoms): 13 s on 8 vCPUs (AMD EPYC).", "DD-RSH-CAM single point, with a search for lower states, in our DFT code, 2 runs (48 atoms): 61 to 121 s each on 8 vCPUs (AMD EPYC).", "DD-RSH-CAM relaxation, with a search for lower states, in our DFT code, 4 runs (48 atoms): 56 to 278 s each on 8 vCPUs (AMD EPYC).", "DD-RSH-CAM band edges of the host in our DFT code, 2 runs (8 atoms): 8 to 15 s each on 16 vCPUs (AMD EPYC).", "DD-RSH-CAM relaxation of the host's own cell in our DFT code (8 atoms): 19 s on 8 vCPUs (AMD EPYC).", "HSE06 single point of a reference in our DFT code, 2 runs (1 atoms): 11 to 15 s each on 8 vCPUs (AMD EPYC).", "r²SCAN single point, with a search for lower states, in our DFT code, 4 runs (48 atoms): 34 to 66 s each on 8 vCPUs (AMD EPYC, Intel Xeon).", "r²SCAN single point of a reference in our DFT code, 2 runs (1 atoms): 2 to 4 s each on 8 vCPUs (AMD EPYC, Intel Xeon).", "G₀W₀ of the host in our DFT code (8 atoms): 47 s on 16 vCPUs (Intel Xeon).", "G₀W₀ of a doped supercell in our DFT code, 2 runs (48 atoms): 41 to 46 s each on 16 vCPUs (AMD EPYC)."]}